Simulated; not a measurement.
{"formula": "Cd4Te3Se", "space_group": "P-43m", "property": "surface energy and band edges", "of": {"face": "(2 1 0)", "termination": "half a plane of TeSe, with Cd at 0.69 Å beneath it as cut"}, "method": {"name": "r²SCAN+rVV10 on a slab", "program": "dft", "known_error": "In our r²SCAN tests on ten faces, ionisation energies were 0.8 eV too low on average and up to 1.7 (MgO and ZnO), and seven faces' affinities 0.4 eV off on average and up to 1.2; the surface energy is untested."}, "notes": ["The band edges are the crystal's own, and leave out the face's states in the gap.", "The cut leaves half of one plane on each side, and a face that ends in a whole plane can have very different values.", "The cut breaks 6.5 Cd–Te (2.81 Å) and 2.2 Cd–Se (2.68 Å) bonds per nm², for the two new faces together.", "The slab is bare and stoichiometric. A learned potential (PET-OMat) chose its cut and starting positions, from which r²SCAN+rVV10 relaxed it, with its middle held. A reconstruction may have been missed.", "The remaining notes are on the crystal's structure and ground state.", "Without spin–orbit coupling, a narrow gap in r²SCAN+rVV10 of a compound of Sb, Te, Hg or Tl can be too wide as well as too narrow.", "With spin–orbit coupling a gap in r²SCAN+rVV10 is usually too narrow, so it needn't be nearer the real one than the gap without."], "caution": "Some of these results are doubtful; see the notes after them.", "structure": {"cell": {"a": 6.414}, "sites": [["Cd", "4e", 0.2409, 0.2409, 0.2409], ["Te", "3c", 0, 0.5, 0.5], ["Se", "1a", 0, 0, 0]], "relaxed_in": "r²SCAN+rVV10", "starting_structure": "an ordered model of a disordered alloy, made by putting other elements into a structure from the Materials Project or the Crystallography Open Database and relaxing it with the learned potential PET-OMat", "slab": {"atoms": 96, "thickness_A": 17.2, "surface_cell": {"a": 12.83, "b": 14.34, "gamma": 90.0}}}, "values": {"surface_energy_J_per_m2": 0.57, "ionisation_energy_eV": 5.98, "electron_affinity_eV": 4.96, "gap_at_face_eV": 0.23, "filled_surface_states_above_valence_top_eV": 0.79, "tensile_surface_stress_averaged_over_directions_N_per_m": 0.2, "outer_atoms_move_out_from_slab_middle_A": {"Te": 0.27, "Se": -0.07}}, "ground_state": {"method": "r²SCAN+rVV10", "program": "dft", "energy_above_hull_meV_per_atom": 11, "magnetic_order": "none"}, "notes_on_the_results": {"notes": ["Relaxing moves Cd atoms by up to 1.5 Å, so the values are of a face that has rearranged, and may no longer end as it was cut.", "A calculation of the band edges in HSE06 failed.", "The values leave out spin–orbit coupling, which takes the crystal's gap from 1.02 to 0.79 eV, and can move both band edges.", "Another cut of this face, which the learned potential puts about as low or lower, wasn't calculated to the end or failed a check."]}, "run_times": {"this_property": ["The learned potential PET-OMat, first guess at the structure, which DFT may not use (8 atoms): 13 s on 4 vCPUs (Intel Xeon).", "The learned potential PET-OMat, screening and relaxations of candidate slabs, 3 runs (at most 128 atoms): from 31 s (1 face) to 3.5 min (9 faces) on 16 vCPUs (AMD EPYC), summing to 4.9 min.", "r²SCAN+rVV10 single point, 12 runs: from 7 s (8 atoms, 4×4×4 k-mesh) to 2.6 min (40 atoms, 12 k-points, cell with vacuum) on 4 vCPUs, summing to 13 min.", "r²SCAN+rVV10 single point, 6 runs (cell with vacuum): from 27 s (24 atoms, 16 k-points) to 3.7 min (48 atoms, 36 k-points) on 16 vCPUs, summing to 11 min.", "r²SCAN+rVV10 relaxation in a fixed cell, 5 runs (cell with vacuum): from 26 s (24 atoms, 6 k-points, 4 steps) to 4.2 min (96 atoms, 4 k-points, 6 steps) on 16 vCPUs, summing to 6.2 min.", "r²SCAN+rVV10 relaxation in a fixed cell (64 atoms, 4 k-points, cell with vacuum, 11 steps): 11 s on one H100 GPU.", "r²SCAN+rVV10 single point with band energies, 3 runs (cell with vacuum): from 47 s (24 atoms, 16 k-points, bands at 13 k-points) to 9.1 min (96 atoms, 6 k-points, bands at 12 k-points) on 16 vCPUs (AMD EPYC), summing to 11 min.", "r²SCAN+rVV10 single point with band energies, 2 runs (8 atoms, bands at 1 k-point): 8 s (54 k-points) and 16 s (32 k-points) on 4 vCPUs.", "HSE06 single point (8 atoms, 54 k-points): 16 s on 16 vCPUs (AMD EPYC).", "HSE06 single point, 2 runs (4 k-points, cell with vacuum): 3.1 min (16 atoms) and 10 min (24 atoms) on 16 vCPUs (AMD EPYC).", "HSE06 single point, out of memory (64 atoms, 4 k-points, cell with vacuum): 50 s on 16 vCPUs (AMD EPYC).", "Together these used 14 vCPU-hours and 11 s of an H100.", "These runs were for 4 cuts of its faces together."]}}